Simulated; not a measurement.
{"formula": "YMn4P2", "space_group": "P4_2/mnm", "property": "relaxed structure and formation energy", "method": {"name": "r²SCAN", "program": "dft", "known_error": "On magnetic metals in our tests, it missed measured formation enthalpies by 0.08 eV per atom and volumes by 2% on average. Its competing phases and elements may have used any of our builds. Put on one zero, their energies agreed within 0.13 meV per atom in nine of ten, but about one magnetic run in fifty ended in another state."}, "notes": ["A learned potential took the relaxation's first steps, and DFT finished it. No distortion of lower symmetry was looked for, except any that an order of spins or orbitals brings, so the crystal may be unstable against one.", "In our tests the cohesive energies of 22 transition metals missed by 0.4 eV per atom on average, and a compound carries its elements' errors in proportion.", "The states at the Fermi level are averaged over about 0.1 eV.", "Our list of phases has no other structure of this formula, so none was compared.", "r²SCAN can give a metal moments that are too large, or that the real one lacks, and can choose the wrong order."], "values": {"formation_energy_eV_per_atom": -0.753, "energy_above_hull_meV_per_atom": 25, "cohesive_energy_eV_per_atom": 4.15, "band_gap_eV": 0.0, "states_at_fermi_level_per_eV_per_atom": 0.63, "unenhanced_sommerfeld_coefficient_mJ_per_K2_per_mol_of_atoms": 1.47, "density_g_per_cm3": 6.03, "volume_Å3_per_atom": 14.58, "magnetic_order": "antiferromagnetic", "kind_of_order_is_decided_in_this_method": true, "net_moment_μB_per_formula_unit": 0.0, "dimensions_of_bonding": 3, "is_polar": false, "nearest_neighbours_Å": {"Mn–P": 2.39, "Y–P": 2.89}, "neighbours": {"Y": "6 P (4 at 2.89 and 2 at 3.01 Å) and 12 Mn (8 at 3.21 and 4 at 3.25 Å) [YP₆ octahedron, angles 82 to 98°]", "Mn": "3 P (1 at 2.39 and 2 at 2.44 Å), 6 Mn (2 at 2.65 and 4 at 2.66 Å) and 3 Y (2 at 3.21 and 1 at 3.25 Å)", "P": "6 Mn (2 at 2.39 and 4 at 2.44 Å) and 3 Y (2 at 2.89 and 1 at 3.01 Å)"}, "shortest_distances_of_other_pairs_Å": {"Y–Y": 3.78}, "lowest_mixture_of_other_formulas": [{"formula": "Y2Mn12P7", "space_group": "P-6", "share_of_atoms": 0.6, "formation_energy_eV_per_atom": -0.762, "structure_is_by_analogy": true}, {"formula": "Mn", "share_of_atoms": 0.229}, {"formula": "YP", "space_group": "Fm-3m", "share_of_atoms": 0.171, "formation_energy_eV_per_atom": -1.872, "structure_is_from": "the Materials Project"}], "energy_above_that_mixture_meV_per_atom": 25}, "structure": {"cell": {"a": 7.351, "c": 3.778}, "sites": [["Y", "2a", 0, 0, 0], ["Mn", "8i", 0.1579, 0.5869, 0], ["P", "4f", 0.2894, 0.2894, 0]], "relaxed_in": "r²SCAN", "before_relaxation": {"source": "a calculated one, made by putting other elements into a structure from the Materials Project or the Crystallography Open Database and relaxing it with the learned potential PET-OMat", "space_group": "Pnnm", "cell": {"a": 6.988, "b": 7.088, "c": 3.68}, "sites": [["Y", "2a", 0, 0, 0], ["Mn", "4g", 0.1513, 0.4135, 0], ["Mn", "4g", 0.4201, 0.1522, 0], ["P", "4g", 0.2788, 0.7138, 0]]}}, "notes_on_the_results": {"notes": ["The hull is built from a list of measured and predicted phases of these elements, in the same method. Most of those were relaxed by a learned potential and then loosely by DFT, which in a few left the potential's cell as it was. Where a further search of such a phase's structure and magnetic order ended lower and lowers the hull, that result counts.", "The crystal's relaxation began in space group Pnnm with 14 atoms in the primitive cell, and ended within 0.03 Å of the higher symmetry of space group P4_2/mnm.", "Through its 6 P, Y shares edges with 2 Y and 12 Mn, and corners with 8 Y (Y–P–Y 139°) and 12 Mn. Through its 3 P, Mn shares edges with 3 Y and 1 Mn, and corners with 3 Y and 13 Mn (Mn–P–Mn 67 to 143°).", "The formation energy is relative to hcp Y (ferromagnetic in r²SCAN, unlike the real metal; the moments lower that metal by about 40 meV per Y atom), antiferromagnetic δ-Mn (lower in r²SCAN than its usual form) and black P (measured enthalpies usually start from red P or else from white P, which lies higher).", "The relaxed crystal is itself among the listed phases, one built by analogy with a form of YNi₄P₂."]}, "run_times": {"relaxation_and_ground_state": ["The learned potential PET-OMat, first guess at the structure, which DFT may not use (14 atoms): 8 s on 4 vCPUs (AMD EPYC).", "r²SCAN single point, 42 runs: from 13 s (14 atoms, 275 k-points, light settings) to 4.6 min (28 atoms, 108 k-points, spin-polarised, light settings) on 4 vCPUs, summing to 66 min.", "r²SCAN single point, 7 runs (spin-polarised, light settings): from 8 s to 20 s (both of those: 14 atoms, 224 k-points) on 16 vCPUs (AMD EPYC), summing to 1.7 min.", "r²SCAN relaxation, 4 runs (14 atoms): from 12 s (192 k-points, spin-polarised, 2 steps) to 29 s (224 k-points, spin-polarised, 12 steps) on 16 vCPUs (AMD EPYC), summing to 74 s.", "r²SCAN relaxation, 6 runs (14 atoms, spin-polarised): from 4 s (192 k-points, 2 steps) to 6 s (192 k-points, 7 steps) on one H100 GPU, summing to 30 s.", "r²SCAN relaxation (14 atoms, 224 k-points, 6 steps): 77 s on 4 vCPUs (Intel Xeon Platinum 8259CL).", "r²SCAN single point (14 atoms, 224 k-points, spin-polarised, light settings): 10 s on 16 vCPUs (AMD EPYC).", "r²SCAN single point with band energies (14 atoms, 450 k-points, bands at 336 k-points, spin-polarised): 40 s on 16 vCPUs (AMD EPYC).", "Together these used 5.5 vCPU-hours and 30 s of an H100."]}}